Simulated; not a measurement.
{"formula": "UTeO6", "space_group": "P2_1/c", "property": "electric field gradients and quadrupole couplings", "method": {"name": "r²SCAN", "program": "dft", "known_error": "In our tests on 74 crystals, 83 quadrupole couplings of various elements lay typically 10% from the measured ones, and within 25% four times in five, though small ones can be far off."}, "notes": ["The gradients are for atoms at rest. Vzz is the tensor's principal value of largest size. A coupling is the size of eQVzz/h, for the isotope's tabulated quadrupole moment Q (Stone, IAEA, INDC(NDS)-0833, 2021). A site's number counts its element's sites in the structure's order. The gradients are calculated with harder PAW data than usual, which can change the gradients at elements other than U by about a tenth.", "Spin–orbit coupling is left out, which can move the gradients at and beside U and Te. In our tests it moved some heavy elements' by next to nothing, and Bi's in Bi₂Se₃ by over half.", "The remaining notes are on the crystal's structure and ground state.", "Where empty 5f levels set the gap, that in r²SCAN can be far narrower than a hybrid functional's, and we haven't tested it against measurement.", "With spin–orbit coupling a gap in r²SCAN is usually too narrow, so it needn't be nearer the real one than the gap without."], "caution": "Some of these results are doubtful; see the notes after them.", "values": {"sites": {"U": {"Vzz_1e21_V_per_m2": -8.21, "asymmetry": 0.25, "Vzz_axis": "at 50° to its shortest bond (to O)"}, "Te": {"Vzz_1e21_V_per_m2": 0.47, "asymmetry": 0.96}, "O1": {"Vzz_1e21_V_per_m2": 11.5, "asymmetry": 0.09, "isotope": "17O", "quadrupole_coupling_size_MHz": 7.14, "highest_NQR_line_MHz": 2.14}, "O2": {"Vzz_1e21_V_per_m2": 11.5, "asymmetry": 0.07, "isotope": "17O", "quadrupole_coupling_size_MHz": 7.12, "highest_NQR_line_MHz": 2.13}, "O3": {"Vzz_1e21_V_per_m2": 11.6, "asymmetry": 0.07, "isotope": "17O", "quadrupole_coupling_size_MHz": 7.17, "highest_NQR_line_MHz": 2.15}}}, "structure": {"cell": {"a": 5.434, "b": 5.569, "c": 9.481, "beta": 124.93}, "sites": [["U", "2a", 0, 0, 0], ["Te", "2d", 0.5, 0, 0.5], ["O", "4e", 0.1803, 0.0108, 0.2601], ["O", "4e", 0.2626, 0.7047, 0.0401], ["O", "4e", 0.3374, 0.2244, 0.0395]], "relaxed_in": "r²SCAN", "starting_structure": "a guess, made by putting other elements into another crystal's structure, and relaxing or resizing it with learned potentials"}, "ground_state": {"method": "r²SCAN", "program": "dft", "energy_above_hull_meV_per_atom": 0, "magnetic_order": "none"}, "notes_on_the_results": {"notes": ["Where the asymmetry is near 1, Vzz's sign and axis say little."]}, "run_times": {"this_property": ["r²SCAN single point with electric field gradients (16 atoms, 168 k-points, 800 eV cutoff): 57 s on 16 vCPUs (Intel Xeon)."]}}